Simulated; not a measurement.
{"formula": "Ni5Zn2As", "space_group": "I4/mmm", "property": "orbital make-up of the electronic states", "method": {"name": "r²SCAN, with Löwdin's projections of the states", "program": "our DFT code", "known_error": "In our tests on 61 crystals, our DFT code and VASP agreed within 0.05 eV on a centre and 1 point on a share nine times in ten, but another choice of orbitals often changes a share by 10 to 60% of itself, and typically moves a centre by 0.1 eV, or by 0.3 for an early metal's d and 0.7 for a metal's p."}, "notes": ["Our DFT code projects the states on free atoms' orbitals, made orthogonal by Löwdin's method, and our own script averages over energy, so counts and shares are approximate.", "A shell's centre is the mean energy of the middle 80% of its filled states, over all its element's atoms, and its marks are the means around their 10% and 90% points. Its count includes its share of the bonds, so a formally empty shell has one too.", "In our tests against measurement (in arXiv:1505.05245 and arXiv:2007.11150), r²SCAN put the d states of Zn and Cd 1.6 to 3.2 eV too high.", "Energies are from the Fermi level, and states are counted down to −12 eV, or −17 for Zn 3d, As 4s and As 4p. A shell may have gaps between its marks, so its centre is a mean and needn't be a level. Weight in a distant band can pull a mark far out, and the centre too.", "Densities of states are of both spins, and are converged to about 5%, except beside narrow peaks and in dips. Those at the Fermi level are averaged over about 0.1 eV, so beside a steep edge they take in its tail.", "The rest of the states lies in shells that aren't named, such as most elements' outer s, or in no orbital, as between the atoms. Most metals' empty p shells aren't projected on, so their neighbours' counts and shares take in part of that weight."], "values": {"filled_shells": {"Ni 3d": {"electrons_per_atom": 8.9, "centre_eV": -1.84, "lower_mark_eV": -3.7, "upper_mark_eV": -0.5}, "Zn 3d": {"electrons_per_atom": 10.0, "centre_eV": -7.51, "lower_mark_eV": -8.1, "upper_mark_eV": -6.8}, "As 4s": {"electrons_per_atom": 1.7, "centre_eV": -12.59, "lower_mark_eV": -13.8, "upper_mark_eV": -5.3}, "As 4p": {"electrons_per_atom": 3.8, "centre_eV": -5.63, "lower_mark_eV": -7.7, "upper_mark_eV": -2.6}}, "states_at_the_fermi_level_per_eV_per_atom": 0.6, "mean_states_per_eV_per_atom_in_ranges_from_the_fermi_level": {"−1.5 to 0 eV": 1.82, "−0.3 to 0 eV": 1.35, "0 to 0.3 eV": 0.42, "0 to 1.5 eV": 0.4}, "shares_at_the_fermi_level_percent": {"Ni 3d": 74, "As 4p": 6, "As 4s": 2, "Zn 3d": 1, "the rest": 18}, "states_at_the_fermi_level_per_eV_per_atom_of_its_element": {"Ni 3d": 0.71, "Zn 3d": 0.015, "As 4s": 0.089, "As 4p": 0.28}}, "structure": {"cell": {"a": 3.629, "c": 13.839}, "sites": [["Ni", "2a", 0, 0, 0], ["Ni", "8g", 0, 0.5, 0.1226], ["Zn", "4e", 0, 0, 0.2463], ["As", "2b", 0, 0, 0.5]], "relaxed_in": "r²SCAN", "starting_structure": "a calculated one from the Alexandria database"}, "ground_state": {"method": "r²SCAN", "program": "our DFT code", "energy_above_hull_meV_per_atom": 53, "magnetic_order": "none"}, "notes_on_the_results": {"notes": ["Within 1.5 eV of the Fermi level the density of states, per eV and atom and averaged over about 0.1 eV, is highest (3.18) at −1.30 eV. It stays above half of that from −1.53 to −0.78 eV, which reaches beyond those 1.5 eV. Within 1.5 eV of the Fermi level it is lowest (0.30) at the upper end of that range."]}, "run_times": {"this_property": ["Our DFT code, r²SCAN single point with density of states (8 atoms, 10×10×10 k-mesh, 19×19×19 k-mesh for the density of states): 26 s on 16 vCPUs (AMD EPYC)."]}}